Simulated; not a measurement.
{"step": "Al(N(CH3)2)(Me-amd)* → Al(N(CH3)2)* + Me-amd*", "abbreviations": {"Me-amd": "N,N'-dimethylacetamidinate, C4H9N2"}, "face": "Al₃Sc(111)", "about": "Part of a network of reactions for the thermal atomic layer deposition of Al3Sc on itself. The slab was cut from the crystal at rev-vdW-DF2's lattice (a = 4.094 Å), and is 7.3 Å thick, with its lowest 50% of atoms held and Al and Sc outermost. In rev-vdW-DF2 it had the lowest surface energy of 9 endings of 5 low-index faces that aren't polar, each in its smallest cell, at chemical potentials midway between those of the film's equilibria with its two neighbouring solids. In rev-vdW-DF2's tests of this slab with Cl, CO and an adatom, a finer k-mesh than the energies' moved an energy of adsorption by up to 0.03 eV (2.3%), a wider cell (where the site was the same) by 0.04 eV (2.8%), and more held layers by 0.11 eV (7.6%), where the percentages are of those energies' mean size.", "method": "Plane-wave PAW DFT in our DFT code. rev-vdW-DF2 made the structures and vibrations, from starts that learned potentials proposed, and r²SCAN+rVV10, optB88-vdW and RPBE are single points on those structures. optB88-vdW is close kin to rev-vdW-DF2, so their agreement shows little, and RPBE has no dispersion, so it binds large fragments too weakly. A star marks what is adsorbed. Each fragment is alone in its cell on a clean face, where a film that grows is crowded and rough. Energies are electronic, with no zero-point energy unless they say so. The slab is Al84Sc28, with its lowest 56 atoms held, in a cell of 2.03 nm² by 25 Å, with a dipole correction. Its k-mesh is 2×2 shifted for structures and 2×2 shifted for energies, which are extrapolated from a Gaussian smearing of 0.2 eV. Each energy had a search for lower electronic states. rev-vdW-DF2's also tested for a magnet, and the other methods have spin only where it found one. Wavenumbers are with the slab held still, so by the reduced mass the stretch of a bond to one of its atoms is too low, by up to about half where that atom is much the lighter. Reactants and products are each at their lowest found, and apart, from runs that aren't among those timed here. Atoms count as bonded within 1.22 times the sum of their covalent radii plus 0.1 Å, and hollows of different stacking aren't told apart.", "search": "The learned potential PET-MAD began 32 scans, and refined the lowest. Another learned potential climbed from 32 copies of the lowest tops. DFT tried 2 of the lowest paths, and a lower one may exist. Moves between sites and conformers are taken to be faster than the step. One calculator jumped between all these structures, which is the likely cause of any warning on its trajectory's energy.", "known_errors": ["Against 15 barriers of small molecules on Ru, Rh, Ir and NiAl, derived from measurements (three are those of functionals that match molecular beams, one of them RPBE), the mean absolute error was 0.41 eV (46% of the mean size) in rev-vdW-DF2, 0.50 (55%) in r²SCAN+rVV10, 0.35 (39%) in optB88-vdW and 0.16 (18%) in RPBE. On average rev-vdW-DF2 put the 7 from the gas 0.56 eV (77%) too low, the 5 splittings on the surface 0.29 eV (31%) too low and the 3 recombinations 0.28 eV (22%) too high. In rev-vdW-DF2, 29 differences between them of over 0.2 eV (0.87 on average) were 58% off, and 86% had the right sign. So rev-vdW-DF2 missed our pass mark (0.2 eV and 25%, with differences under 50% off and 85% right in sign). RPBE met it. Trends between faces are barely tested. No measured case had a halogen, a precursor or a large ligand, or was on Mo or a silicide.", "In all 26 whole reactions that were checked against tabulated enthalpies (of metal halides, carbonyls and RuO₄), all four methods put the way from the gaseous precursor to the film too far uphill, by a mean 1.6 to 1.9 eV a molecule (47% to 57% of the mean size). Their spread doesn't show this error, and how it's shared among the steps is unknown.", "A random 162 steps were searched again on PET-MAD alone, about three times as hard and from another seed. In rev-vdW-DF2 its top was over 0.1 eV lower (about 14% of a typical barrier) in 24, and that much higher in 11. Only 10 of the lower ones were converged saddles that lead to the products, and those were at most 0.5 eV lower.", "As a test of the program alone, VASP made r²SCAN+rVV10 single points on the same structures for 1099 steps of smaller fragments without spin. Its barriers differed from our DFT code's by a mean 0.004 eV (0.6% of their mean size), and by at most 0.03."], "outcome": "The top is a saddle that was converged on DFT's forces, with a negative curvature along its mode. DFT relaxations from its two sides gave the structures before and after it. Those could stop at 0.05 eV/Å, so either may be a shelf and no true minimum. It's the highest point of a path of several stages, not all of which DFT followed.", "top_above_the_reactants_eV": {"rev-vdW-DF2": 0.95, "r²SCAN+rVV10": 1.15, "optB88-vdW": 0.97, "RPBE": 1.31, "range": "0.36 eV, 33% of their mean size (0.20 eV without RPBE)"}, "reaction_energy_eV": {"rev-vdW-DF2": 0.48, "r²SCAN+rVV10": 0.43, "optB88-vdW": 0.51, "RPBE": 0.76, "range": "0.33 eV, 61% of their mean size (0.08 eV without RPBE)", "signs": "agree"}, "rates": {"about": "By transition-state theory, at kT/h over the highest in free energy of the top and the two sides, with no tunnelling, diffusion or count of equivalent paths. Where two fragments meet, a constant is per site, and is to be multiplied by both coverages. The adsorbate's atoms vibrate harmonically on a rigid slab, with imaginary modes and those under 50 cm⁻¹ raised to that, which understates the entropy of what is loosely bound.", "°C": [200, 300, 400], "forward": {"rev-vdW-DF2_zero_point_change_to_the_top_eV": -0.02, "rev-vdW-DF2_prefactor_over_the_top_at_300_°C_per_s": "1.6e+11", "log10_rate_constant_per_s": {"rev-vdW-DF2": [1.3, 3.0, 4.2], "r²SCAN+rVV10": [-0.8, 1.3, 2.7], "optB88-vdW": [1.1, 2.8, 4.1], "RPBE": [-2.5, -0.1, 1.5], "range": [3.8, 3.1, 2.7], "range_without_RPBE": [2.1, 1.7, 1.5]}}, "backward": {"rev-vdW-DF2_zero_point_change_to_the_top_eV": 0.05, "rev-vdW-DF2_prefactor_over_the_top_at_300_°C_per_s": "1.1e+12", "log10_rate_constant_per_s": {"rev-vdW-DF2": [6.6, 7.5, 8.2], "r²SCAN+rVV10": [3.9, 5.3, 6.3], "optB88-vdW": [6.7, 7.6, 8.3], "RPBE": [5.7, 6.8, 7.6], "range": [2.8, 2.3, 2.0], "range_without_RPBE": [2.8, 2.3, 2.0]}}}, "in_rev-vdW-DF2": {"apart": {"Al(N(CH3)2)(Me-amd)*": "Al to 2 Al and 1 Sc; N to 1 Sc", "Al(N(CH3)2)*": "Al to 3 Al", "Me-amd*": "N to 1 Al and 1 Sc (×2); C to 1 Al and 1 Sc"}, "along_the_path": {"before": {"eV_against_the_top_on_the_structures_mesh": -0.54, "parting_Al1–N15_Å": 1.89, "bonded": "Al to 2 Al and 1 Sc; N to 1 Sc (×2)"}, "top": {"eV_against_the_top_on_the_structures_mesh": 0.0, "parting_Al1–N15_Å": 2.78, "bonded": "Al to 2 Al and 1 Sc; N to 1 Sc (×2); N to 1 Al"}, "after": {"eV_against_the_top_on_the_structures_mesh": -0.04, "parting_Al1–N15_Å": 3.21, "bonded": "Al to 2 Al and 1 Sc; N to 1 Sc (×2); N to 1 Al"}}, "at_the_top": {"bonds_to_the_slab_Å": {"Al1–Al(s)": [2.58, 2.59], "Al1–Sc(s)": [2.86], "N6–Sc(s)": [2.57], "N15–Al(s)": [2.0], "N21–Sc(s)": [2.21]}, "own_bonds_Å": {"Al1–N6": 1.88, "C2–N6": 1.47, "N6–C7": 1.47, "C11–N15": 1.47, "N15–C16": 1.36, "C16–C17": 1.51, "C16–N21": 1.32, "N21–C22": 1.47}, "bader_charge_e": -1.13, "bader_charges_e": {"Al1": 0.56, "C2": 0.31, "N6": -1.4, "C7": 0.31, "C11": 0.31, "N15": -1.36, "C16": 1.01, "C17": 0.01, "N21": -1.22, "C22": 0.3}, "work_function_eV": {"clean": 4.43, "with_it": 3.59}, "d_band_centre_of_the_bonded_atoms_when_clean_eV": 1.96, "largest_move_of_a_slab_atom_Å": 0.26, "wavenumbers_cm-1": "58i 58 63 75 93 107 118 123 128 156 176 193 207 220 228 240 243 248 270 279 304 341 382 408 516 547 555 597 804 912 941 1001 1017 1023 1064 1069 1077 1090 1108 1119 1126 1129 1213 1336 1359 1381 1383 1398 1406 1407 1415 1415 1417 1429 1434 1435 1444 1450 1456 1510 2871 2874 2882 2890 2915 2921 2933 2937 2944 2967 2969 2982 2983 2999 3079", "structure_Å": "Al1 0.00 0.00 1.86; C2 2.05 -1.59 3.18; H3 1.42 -2.40 2.78; H4 3.11 -1.86 3.01; H5 1.88 -1.53 4.27; N6 1.72 -0.31 2.53; C7 2.48 0.77 3.17; H8 3.57 0.64 3.01; H9 2.19 1.75 2.76; H10 2.31 0.78 4.26; C11 -3.14 -0.66 2.89; H12 -4.23 -0.68 3.06; H13 -2.62 -0.80 3.85; H14 -2.88 -1.54 2.27; N15 -2.71 0.55 2.18; C16 -2.74 1.73 2.86; C17 -3.00 1.69 4.35; H18 -2.18 1.16 4.87; H19 -3.92 1.15 4.56; H20 -3.08 2.69 4.78; N21 -2.50 2.85 2.21; C22 -2.40 4.10 2.97; H23 -2.13 4.92 2.27; H24 -3.36 4.39 3.44; H25 -1.61 4.06 3.73; Sc(s) 2.13 -0.43 -0.01; Al(s) 0.03 1.67 -0.12; Al(s) -0.63 -1.59 -0.07; Al(s) -2.83 0.48 0.19; Sc(s) -2.26 3.39 0.08"}}, "notes": ["Whatever has over nine atoms other than H is in a wider cell than the rest. Each energy is taken against its own cell's clean slab."], "run_times": ["a search for a fragment's poses with the learned potential PET-MAD (137 atoms): 981 s on 16 vCPUs (AMD EPYC).", "a search for a step's saddles with the learned potential PET-MAD (137 atoms): 2,877 s on 16 vCPUs (Intel Xeon).", "rev-vdW-DF2 search for a saddle and its ends in our DFT code, with the learned potential PET-MAD choosing the steps (137 atoms): 903 s on 16 vCPUs (AMD EPYC).", "rev-vdW-DF2 relaxation of a slab in our DFT code (112 atoms): 53 s on 16 vCPUs (AMD EPYC).", "rev-vdW-DF2 single point on a slab in our DFT code, with a search for lower electronic states, 3 runs (112 to 137 atoms): 30 to 324 s each on 16 vCPUs (AMD EPYC).", "r²SCAN+rVV10 single point on a slab in our DFT code, with a search for lower electronic states, 2 runs (112 to 137 atoms): 126 to 216 s each on 16 vCPUs (AMD EPYC, Intel Xeon).", "optB88-vdW single point on a slab in our DFT code, with a search for lower electronic states, 2 runs (112 to 137 atoms): 36 to 43 s each on 16 vCPUs (AMD EPYC).", "RPBE single point on a slab in our DFT code, with a search for lower electronic states, 2 runs (112 to 137 atoms): 30 to 31 s each on 16 vCPUs (AMD EPYC).", "searches for saddles and their ends with a learned potential, and not DFT (137 atoms): 25 s on one shared H100.", "rev-vdW-DF2 force constants of an adsorbate by finite differences in our DFT code, 5 runs (137 atoms): 521 to 1,352 s each on 16 vCPUs (AMD EPYC, Intel Xeon)."]}